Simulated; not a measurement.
{"formula": "BaFeAl3", "space_group": "Pm-3m", "property": "relaxed structure and formation energy", "method": {"name": "r²SCAN", "program": "dft", "known_error": "On magnetic metals in our tests, it missed measured formation enthalpies by 0.08 eV per atom and volumes by 2% on average. Its competing phases and elements may have used any of our builds. Put on one zero, their energies agreed within 0.13 meV per atom in nine of ten, but about one magnetic run in fifty ended in another state."}, "notes": ["A learned potential took the relaxation's first steps, and DFT finished it. No distortion of lower symmetry was looked for, except any that an order of spins or orbitals brings, so the crystal may be unstable against one.", "The hull is built from a list of measured and predicted phases of these elements, in the same method. Most of those were relaxed by a learned potential and then loosely by DFT, which in a few left the potential's cell as it was.", "In our tests the cohesive energies of 22 transition metals missed by 0.4 eV per atom on average, and a compound carries its elements' errors in proportion.", "The states at the Fermi level are averaged over about 0.1 eV.", "The formation energy is relative to bcc Ba, ferromagnetic bcc Fe and fcc Al.", "Our list of phases has no other structure of this formula, so none was compared.", "r²SCAN puts the magnetic metals Cr, Fe and Co too low in energy beside many of their compounds, so one that has been made can seem unstable, most of all where that element is among its competing phases. In our tests, the formation energies of CoSb, Co₂P, Zr₂Co, HfCo₂, FeGe, FeSi and Cr₃Si lay about 0.1 to 0.2 eV per atom above measured ones, but those of Pt's alloys with Cr or Fe (CrPt₃, FePt, FePt₃ and Fe₃Pt) lay about as far below.", "r²SCAN can give a metal moments that are too large, or that the real one lacks, and can choose the wrong order."], "structure": {"cell": {"a": 4.727}, "sites": [["Ba", "1a", 0, 0, 0], ["Fe", "1b", 0.5, 0.5, 0.5], ["Al", "3c", 0, 0.5, 0.5]], "relaxed_in": "r²SCAN", "before_relaxation": {"source": "a calculated one from the Alexandria database", "space_group": "Pm-3m", "cell": {"a": 4.709}, "sites": [["Ba", "1a", 0, 0, 0], ["Fe", "1b", 0.5, 0.5, 0.5], ["Al", "3c", 0, 0.5, 0.5]]}}, "values": {"formation_energy_eV_per_atom": -0.168, "energy_above_hull_meV_per_atom": 108, "cohesive_energy_eV_per_atom": 3.66, "band_gap_eV": 0.0, "states_at_fermi_level_per_eV_per_atom": 0.31, "unenhanced_sommerfeld_coefficient_mJ_per_K2_per_mol_of_atoms": 0.74, "density_g_per_cm3": 4.31, "volume_Å3_per_atom": 21.12, "magnetic_order": "antiferromagnetic", "kind_of_order_is_decided_in_this_method": true, "net_moment_μB_per_formula_unit": 0.0, "dimensions_of_bonding": 3, "is_polar": false, "nearest_neighbours_Å": {"Fe–Al": 2.36, "Ba–Al": 3.34}, "neighbours": {"Ba": "12 Al at 3.34 Å [cuboctahedron]", "Fe": "6 Al at 2.36 Å [octahedron]", "Al": "2 Fe at 2.36 Å (180° apart), 4 Ba at 3.34 Å and 8 Al at 3.34 Å"}, "lowest_mixture_of_other_formulas": [{"formula": "Fe3Al4", "space_group": "C2/m", "share_of_atoms": 0.467, "formation_energy_eV_per_atom": -0.251, "structure_is_by_analogy": true}, {"formula": "Ba21Al40", "space_group": "P31m", "share_of_atoms": 0.29, "formation_energy_eV_per_atom": -0.298, "structure_is_from": "the Materials Project"}, {"formula": "Ba7Al10", "space_group": "R-3m", "share_of_atoms": 0.243, "formation_energy_eV_per_atom": -0.299, "structure_is_from": "the Materials Project"}], "energy_above_that_mixture_meV_per_atom": 108}, "run_times": {"relaxation_and_ground_state": ["The learned potential PET-OMat, first guess at the structure, which DFT may not use (5 atoms): 5 s on 4 vCPUs (AMD EPYC).", "r²SCAN single point, 17 runs: from 6 s (5 atoms, 500 k-points, light settings) to 17 s (10 atoms, 432 k-points, spin-polarised) on 4 vCPUs (AMD EPYC), summing to 2.8 min.", "r²SCAN relaxation, 2 runs (5 atoms, 500 k-points, spin-polarised): 13 s (4 steps) and 14 s (5 steps) on 4 vCPUs (AMD EPYC).", "r²SCAN relaxation, 2 runs (10 atoms, 6×6×6 k-mesh, spin-polarised, 5 steps): 8 to 9 s each on 16 vCPUs (AMD EPYC).", "r²SCAN single point with band energies, 2 runs (10 atoms, 432 k-points, spin-polarised): 11 s (bands at 45 k-points) and 12 s (bands at 132 k-points) on 16 vCPUs (AMD EPYC).", "r²SCAN single point with band energies (10 atoms, 432 k-points, bands at 12 k-points, spin-polarised): 16 s on 4 vCPUs (AMD EPYC).", "Together these used 25 vCPU-minutes."]}}